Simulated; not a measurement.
{"formula": "Ca3CuSi3", "space_group": "C2/m", "property": "optical response and colour of a metal", "method": {"name": "r²SCAN", "program": "dft", "known_error": "In our tests on 21 metals, its reflectance near 633 nm missed the measured one by 4 percentage points in the median, but by 19 to 28 in copper, TiN and AuAl₂, and in an earlier test by 38 in VN."}, "notes": ["The spectrum is that of independent particles, without local fields or spin–orbit coupling. The free electrons' damping isn't calculated, but taken as 0.1 eV. The transitions between bands are smeared by 0.1 eV, and their lifetimes, which would smooth peaks and dips, are left out.", "A reflectance is a flat surface's at normal incidence, and the colour is that of its mirror reflection in daylight. They and ε are means over polarisations. The film is free-standing and has that mean ε, and the sunlight is AM1.5G. The sphere is far smaller than the wavelength, and a value for a range is a mean over photon energy.", "The lowest plasmon is taken as the first energy at which ε₁ rises through zero with an ε₂ under 2, or under 5 if that zero is sharp. The strongest peak of energy loss can lie far higher. Over 8 eV ε₁ often grazes zero, so the plasmon can be many eV wide, and another zero could have counted. Its energy hasn't been tested against measurement."], "values": {"unscreened_plasma_energy_of_free_electrons_eV": 2.59, "least_unscreened_plasma_energy_over_polarisations_eV": 1.66, "polarisation_of_plasmon_and_onset": "in the direction in which the crystal conducts best", "lowest_plasmon_eV": 13.98, "interband_onset_eV": null, "reflectance_percent": {"450 nm": 47, "550 nm": 43, "633 nm": 40, "650 nm": 39}, "permittivity_at_633_nm": {"ε1": 12, "ε2": 13}, "interband_ε2": {"0.5 eV": 13, "0.75 eV": 8.6, "1 eV": 11, "1.25 eV": 10, "1.5 eV": 8.9, "2 eV": 13, "3 eV": 14, "5 eV": 7.5}, "colour_CIELAB": {"L*": 72, "a*": -2, "b*": -4, "C*": 4}, "sunlight_absorbed_by_an_opaque_piece_percent": 58, "daylight_through_a_10_nm_film_percent": 28, "width_of_hyperbolic_range_eV": 0.16, "absorption_of_a_small_sphere_in_water_um2_per_um3": {"400 to 700 nm": 11, "700 to 1350 nm": 6.1}, "mean_interband_ε2_from_800_to_2500_nm": 10}, "structure": {"cell": {"a": 10.476, "b": 4.376, "c": 14.028, "beta": 111.49}, "sites": [["Ca", "4i", 0.0448, 0, 0.3832], ["Ca", "4i", 0.1007, 0, 0.9212], ["Ca", "4i", 0.2523, 0, 0.2299], ["Cu", "4i", 0.246, 0, 0.6027], ["Si", "4i", 0.3742, 0, 0.4594], ["Si", "4i", 0.3967, 0, 0.9238], ["Si", "4i", 0.4486, 0, 0.7684]], "relaxed_in": "r²SCAN", "starting_structure": "a calculated one from the Alexandria database"}, "ground_state": {"method": "r²SCAN", "program": "dft", "energy_above_hull_meV_per_atom": 5, "magnetic_order": "none"}, "notes_on_the_results": {"notes": ["The free electrons' plasma energy is 2.59 eV (3.4 along b, 2.3 at 10° from a and 1.7 at 11° from c). The plasmon is given for light polarised in the direction in which the crystal conducts best. That polarisation's ε₁ first rises through zero at 0.98 eV, but with an ε₂ of 6.5 that is too damped to count as a plasmon. The lowest zero that is sharp, or has little loss, is the plasmon at 13.98 eV.", "Up to 8 eV, the mean ε₂ of the transitions between bands has local peaks of 12 at 1.1 eV and 17 at 2.5 eV. For light polarised in the direction in which the crystal conducts best, the ε₂ of the transitions between bands is already over 1 at 0.3 eV, the lowest energy that is looked at, so no onset is given. A clear window, in which it stays under 1 just above the plasmon, is looked for only where the plasmon lies under 5 eV.", "At 633 nm, by axis, ε is 8.7 + 11i perpendicular to the bc plane, 9.6 + 6.6i along b and 18 + 21i along c. Depending on the polarisation, the reflectance runs from 32 to 50%, a contrast of 18 points.", "Between 0.5 and 5 eV, a small sphere of it in water absorbs with its most prominent peak at 0.89 eV, where its cross-section for each volume is 6.9 μm² per μm³ and ε is −3.1 + 6.2i for the polarisation that absorbs most. By 5 eV that cross-section has risen further, to 68. The sphere's plasmon needs ε₁ near −3.5 and a small ε₂.", "From 0.65 eV to 0.81 eV the crystal is hyperbolic: ε₁ is negative for one polarisation and positive for another, and in both larger in size than ε₂. The loss matters least at 0.75 eV, where ε is −11 + 7.4i along b and 14 + 10i at 14° from c. Its lower end is set by the positive ε₁, and just beyond it ε is 11 + 11i at 20° from c. Its upper end is set by the negative ε₁, and just beyond it ε is −6.4 + 6.5i along b."]}, "run_times": {"this_property": ["r²SCAN single point with independent-particle optics (14 atoms, 225 k-points, 115 empty bands): 36 min on 16 vCPUs (AMD EPYC)."]}}